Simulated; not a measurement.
{"formula": "ZnAs2O4", "space_group": "P4_2/mbc", "property": "orbital make-up of the electronic states", "method": {"name": "r²SCAN, with Löwdin's projections of the states", "program": "our DFT code", "known_error": "In our tests on 61 crystals, our DFT code and VASP agreed within 0.05 eV on a centre and 1 point on a share nine times in ten, but another choice of orbitals often changes a share by 10 to 60% of itself, and typically moves a centre by 0.1 eV, or by 0.3 for an early metal's d and 0.7 for a metal's p."}, "notes": ["Our DFT code projects the states on free atoms' orbitals, made orthogonal by Löwdin's method, and our own script averages over energy, so counts and shares are approximate.", "A shell's centre is the mean energy of the middle 80% of its filled states, over all its element's atoms, and its marks are the means around their 10% and 90% points. Its count includes its share of the bonds, so a formally empty shell has one too.", "What a shell has below the lowest energy that is counted, as in the 2s bands of N, O and F, is left out, so its count can be short.", "In our tests against measurement (in arXiv:1505.05245 and arXiv:2007.11150), r²SCAN put the d states of Zn and Cd 1.6 to 3.2 eV too high.", "Energies are from the valence-band top, and states are counted down to −12 eV, or −17 for Zn 3d and As 4s. A shell may have gaps between its marks, so its centre is a mean and needn't be a level. Weight in a distant band can pull a mark far out, and the centre too.", "The shares of the highest filled and the lowest empty state are means over any states that are degenerate with them. Those within 0.3 eV can differ, since a flatter band nearby can outweigh that state.", "The rest of the states lies in shells that aren't named, such as most elements' outer s, or in no orbital, as between the atoms. Most metals' empty p shells aren't projected on, so their neighbours' counts and shares take in part of that weight.", "The remaining notes are on the crystal's structure and ground state.", "The gap in r²SCAN is typically 20 to 30% too narrow, by our tests."], "values": {"filled_shells": {"Zn 3d": {"electrons_per_atom": 9.9, "centre_eV": -4.49, "lower_mark_eV": -5.7, "upper_mark_eV": -2.3}, "As 4s": {"electrons_per_atom": 1.4, "centre_eV": -7.21, "lower_mark_eV": -11.0, "upper_mark_eV": -0.7}, "As 4p": {"electrons_per_atom": 1.7, "centre_eV": -3.95, "lower_mark_eV": -6.6, "upper_mark_eV": -0.7}, "O 2p": {"electrons_per_atom": 5.1, "centre_eV": -3.53, "lower_mark_eV": -7.5, "upper_mark_eV": -0.8}}, "shares_within_0.3_eV_of_the_valence_band_top_percent": {"O 2p": 59, "As 4p": 19, "As 4s": 17, "Zn 3d": 3, "the rest": 2}, "shares_within_0.3_eV_of_the_conduction_band_bottom_percent": {"As 4p": 74, "O 2p": 7, "the rest": 18}, "shares_of_the_highest_filled_state_percent": {"O 2p": 56, "As 4p": 21, "As 4s": 20, "Zn 3d": 1, "the rest": 2}, "shares_of_the_lowest_empty_state_percent": {"As 4p": 77, "O 2p": 5, "the rest": 18}}, "structure": {"cell": {"a": 8.404, "c": 5.656}, "sites": [["Zn", "4d", 0, 0.5, 0.25], ["As", "8h", 0.1698, 0.1911, 0], ["O", "8g", 0.1871, 0.6871, 0.25], ["O", "8h", 0.137, 0.3955, 0]], "relaxed_in": "r²SCAN", "starting_structure": "a calculated one from the Alexandria database"}, "ground_state": {"method": "r²SCAN", "program": "our DFT code", "energy_above_hull_meV_per_atom": 20, "magnetic_order": "none"}, "notes_on_the_results": {"notes": ["The remaining notes are on the crystal's structure and ground state.", "The crystal lies 20 meV per atom above another structure of this formula, a measured one (COD 9001071) in space group P2_1/c."]}, "run_times": {"this_property": ["Our DFT code, r²SCAN single point with density of states (28 atoms, 45 k-points, 490-point k-mesh for the density of states): 27 s on 16 vCPUs (AMD EPYC)."]}}